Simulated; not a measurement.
{"formula": "UPt2", "space_group": "Cmcm", "property": "magnetic ground state among collinear orders", "method": {"name": "r²SCAN", "program": "dft", "known_error": "On compounds of Ce, Yb and the actinides in our tests, it told rightly whether a magnet has a net moment or is an antiferromagnet in 29 of 41, and gave moments to 30 of 43 that have no magnetic order."}, "notes": ["The moments are spins alone, and a site's is that within a sphere whose radius is about 0.4 of its atom's shortest bond.", "The values with spin–orbit coupling rest on a further run, with no atom moved and the spins started along c. All the others leave it out.", "A real form can lie above another if it is made at high pressure or temperature. DFT can also misrank two forms, as r²SCAN puts rutile above anatase, and hcp Co above bcc.", "A partly filled 5f shell has several states in r²SCAN, and a calculation can end in one that is up to 0.1 eV per atom above the lowest, with another gap and another ranking of the magnetic orders. In our tests, r²SCAN's volumes for metals with moments on uranium ran from 4% too small to 7% too large.", "The moments on uranium are the spins alone, without the orbital moment, which opposes the spin and is usually as large or larger. The real moments on uranium, and their order, may be quite different, and in many such metals they vanish.", "The fillings of the 5f orbitals in these states weren't compared, so some of the difference between them may not be a coupling of the spins.", "DFT can miss strong correlation in the 5f bands of uranium, so the real states at the Fermi level may be quite different.", "r²SCAN can give a metal moments that are too large, or that the real one lacks, and can choose the wrong order."], "caution": "Some of these results are doubtful; see the notes after them.", "values": {"magnetic_order": "antiferromagnetic", "kind_of_order_is_decided_in_this_method": true, "net_moment_μB_per_formula_unit": 0.0, "site_moments_μB": {"U": [1.9, -1.9]}, "with_spin_orbit": {"sizes_of_spin_moments_μB": {"U": 1.66}}, "without_it_on_the_same_k_points": {"sizes_of_spin_moments_μB": {"U": 1.9}}, "list_of_orders": [{"order": "the ground state's order (spins opposed in half of the U–U pairs at 3.86 Å, all at 4.16 Å, all at 4.44 Å and all at 7.16 Å)", "energy_meV_per_magnetic_atom": -18.5}, {"order": "spins opposed in half of the U–U pairs at 3.86 Å, all at 4.16 Å, all at 4.44 Å and none at 7.16 Å", "energy_meV_per_magnetic_atom": -13.6}, {"order": "spins opposed in all of the U–U pairs at 3.86 Å, none at 4.16 Å, none at 4.44 Å and none at 7.16 Å", "energy_meV_per_magnetic_atom": -13.3}, {"order": "spins opposed in all of the U–U pairs at 3.86 Å, none at 4.16 Å, all at 4.44 Å and all at 7.16 Å", "energy_meV_per_magnetic_atom": -11.1}, {"order": "parallel spins", "energy_meV_per_magnetic_atom": 0}]}, "structure": {"cell": {"a": 4.14, "b": 10.014, "c": 5.697}, "sites": [["U", "4c", 0, 0.3296, 0.25], ["Pt", "4a", 0, 0, 0], ["Pt", "4c", 0, 0.6341, 0.25]], "relaxed_in": "r²SCAN", "starting_structure": "a measured one from the Crystallography Open Database"}, "ground_state": {"method": "r²SCAN", "program": "dft", "energy_above_hull_meV_per_atom": 45}, "notes_on_the_results": {"notes": ["By their coarse meshes of k-points, the list's energies can be several meV off.", "Its volume ends 6% larger than in the measured structure from which it began, which is beyond the usual error.", "The crystal lies 45 meV per atom above another structure of this formula, one built by analogy with a form of ThPt₂, in space group I4/mmm.", "Spins are opposed in half of the U–U pairs at 3.87 Å and in all at 4.14 Å. The spins form (102) layers 1.2 Å apart, two up and two down.", "This is the lowest state found from 12 collinear starts. The list's distances and energies, per U, are from rougher runs with fewer k-points, on the structure relaxed from parallel spins. With the two compared states relaxed and with the full k-points, this state lies 20 meV per U below parallel spins. The list leaves out further states, from −5.3 up.", "Spin–orbit coupling takes the ground state's density of states at the Fermi level from 0.61 to 0.87 per eV per atom. So large a change may come from a sharp peak, and is then unreliable."]}}